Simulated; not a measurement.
{"formula": "NpPuBr5", "space_group": "P2_1/m", "property": "Bader charges", "method": {"name": "r²SCAN+rVV10, with Bader's analysis of the density", "program": "our DFT code", "known_error": "In our tests on over 100 crystals, our DFT code's and VASP's mean charges of an element differed by 0.01 e in the median, and by about 0.3 e at most, in perchlorates, where our DFT code's match a calculation with all the electrons."}, "notes": ["A Bader charge is not an oxidation state: in a salt it's usually smaller, and in an alloy it also counts how the atoms share the space.", "Our own script averages the atoms' charges, and gives any maximum of the density on a bond between two like atoms of a non-metal or metalloid to those atoms.", "The values leave out spin–orbit coupling.", "The remaining notes are on the crystal's structure and ground state.", "A partly filled 5f shell has several states in r²SCAN, and a calculation can end in one that is up to 0.1 eV per atom above the lowest, with another gap and another ranking of the magnetic orders.", "The ground state's moments on neptunium and plutonium are the spins alone, without the orbital moments that spin–orbit coupling brings. The real moments on neptunium and plutonium, and their order, may be quite different, or they may vanish.", "r²SCAN puts the filled 5f levels of neptunium and plutonium too high and the empty ones too low, so the real gap may be much wider than r²SCAN's, as it was by 1.5 to 2 eV in our tests of three dioxides.", "The ground state's two gaps alone don't show whether spin–orbit coupling has inverted the bands.", "r²SCAN+rVV10 can choose the wrong magnetic order, or give one to a crystal that really has none."], "caution": "The crystal's structure or ground state is in some doubt; see the notes after the results.", "values": {"mean_charges_e": {"Np": 1.78, "Pu": 1.65, "Br": -0.68}, "mean_basin_volumes_Å3": {"Np": 22.6, "Pu": 22.5, "Br": 33.7}}, "structure": {"cell": {"a": 7.839, "b": 4.098, "c": 13.45, "beta": 89.16}, "sites": [["Np", "2e", 0.0709, 0.25, 0.1577], ["Pu", "2e", 0.5683, 0.25, 0.6558], ["Br", "2e", 0.1716, 0.25, 0.7748], ["Br", "2e", 0.1476, 0.25, 0.3725], ["Br", "2e", 0.4464, 0.25, 0.1781], ["Br", "2e", 0.6624, 0.25, 0.4326], ["Br", "2e", 0.8064, 0.25, 0.9895]], "relaxed_in": "r²SCAN+rVV10", "starting_structure": "a calculated one from the Alexandria database"}, "ground_state": {"method": "r²SCAN+rVV10", "program": "our DFT code", "energy_above_hull_meV_per_atom": 4, "magnetic_order": "ferromagnetic", "kind_of_order_is_decided_in_this_method": false}, "notes_on_the_results": {"notes": ["The remaining notes are on the crystal's structure and ground state.", "The crystal's strongest bonds, judged by their lengths, formed layers before its relaxation, and now form a three-dimensional network.", "The magnetic order is undecided, since the runs disagree on how the lowest states rank.", "The magnetic order is in doubt, since the runs that ranked the orders may have filled the orbitals differently.", "An earlier run with moments ended about 38 meV per atom below the ground state that is given, in a state of the electrons that the final runs didn't find again. So the crystal's energy is probably too high by about that, and the differences between its magnetic orders are in doubt."]}, "run_times": {"this_property": ["Our DFT code, r²SCAN+rVV10 single point with Bader charges (14 atoms, 100 k-points, spin-polarised): 70 s on 16 vCPUs (AMD EPYC)."]}}